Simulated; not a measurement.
{"formula": "GaTe", "space_group": "C2/m", "property": "point defect", "of": {"defect": "I on Te's site", "site": ["Te", "4i", 0.0409, 0, 0.3253]}, "method": {"name": "HSE06 supercell at one k-point, with the atoms held where r²SCAN+rVV10 left them after a search in PBEsol, and corrected for its size", "program": "VASP 6.6.1, with our DFT code for the band gap and the permittivities, and pydefect 0.10.1 for the correction", "known_error": "Twenty donors' levels were 0.13 eV from measured ones on average, but the eight deeper than 0.1 eV were 0.3 off and the worst 1.2."}, "notes": ["Only the nearest neighbours are listed, so longer bonds may be left out.", "The remaining notes are on the crystal's structure and ground state.", "The gap in r²SCAN+rVV10 is typically 20 to 30% too narrow, by our tests."], "values": {"host_band_gap_eV": 1.68, "stable_charges": [1, -1], "transition_levels": [{"charges": "+1/-1", "above_valence_band_eV": 1.43, "below_conduction_band_eV": 0.26}]}, "structure": {"cell": {"a": 17.595, "b": 4.084, "c": 10.543, "beta": 105.3}, "sites": [["Ga", "4i", 0.0629, 0, 0.0824], ["Ga", "4i", 0.2604, 0, 0.6986], ["Ga", "4i", 0.3623, 0, 0.583], ["Te", "4i", 0.0409, 0, 0.3253], ["Te", "4i", 0.3395, 0, 0.3249], ["Te", "4i", 0.345, 0, 0.9482]], "relaxed_in": "r²SCAN+rVV10", "starting_structure": "a measured one from the Crystallography Open Database"}, "ground_state": {"method": "r²SCAN+rVV10", "program": "our DFT code", "energy_above_hull_meV_per_atom": 0, "magnetic_order": "none"}, "notes_on_the_results": {"notes": ["Charges from +1 to −1 were calculated, in a supercell of 48 atoms whose images lie 10.7 Å apart. There, at one mean-value k-point, away from Γ, VASP relaxed twelve defect structures with PBEsol, and then, with r²SCAN+rVV10, the best at each charge that the defect held. A relaxation stops, often at its first step in the second functional, once it is predicted to gain under 4 meV more in the first or 8 meV in the second, and that gain is counted. One that runs out of steps may have up to 50 meV left. The size correction (after Kumagai and Oba) uses a static permittivity of 7.7 to 12.3 by axis. Of three sites it is on the one that is lowest at a charge of +1, by 0.02 and 0.10 eV in PBEsol. Its other charges were started only there, and on another site its levels may differ.", "VASP then ran HSE06 on three of the defect's structures and on the perfect cell, with the atoms held. Those are the states that were stable in r²SCAN or might become so, and the hybrid hasn't tested any other charge. The valence-band top is the perfect cell's highest level, moved by r²SCAN's step from its k-point to the true top, and the gap of 1.7 eV is HSE06's by our DFT code. These values leave out spin–orbit coupling, which narrows the ground state's gap by 0.05 eV.", "As the Fermi level rises through the gap, the defect's charge goes from +1 to −1. (+1/−1) lies 1.43 eV above the valence-band top and 0.26 eV below the conduction-band bottom. It takes more than one electron at once (negative U), and there the charge 0 lies 0.18 eV higher.", "Counting from the valence-band top, the study from r²SCAN+rVV10's energies, in the same gap, has (+1/−1) at 1.28 eV.", "At a charge of +1, it has 3 Ga at 2.84 Å, where Te had 3 Ga at 2.68 Å. At a charge of −1, it has 2 Ga at 2.75 Å, where Te had 3 Ga at 2.68 Å (of which 1 Ga is now 3.94 Å away), and one Ga atom has moved 1.3 Å away from the defect's site."]}, "run_times": {"this_property": ["Our DFT code, r²SCAN single point, 2 runs (12 atoms): 7 s (36 k-points) and 12 s (120 k-points) on 4 vCPUs (AMD EPYC).", "Our DFT code, r²SCAN single point with band energies (12 atoms, 36 k-points, bands at 63 k-points): 13 s on 16 vCPUs (AMD EPYC).", "Our DFT code, r²SCAN single point with band energies, 4 runs (12 atoms): from 7 s (36 k-points, bands at 11 k-points) to 15 s (60 k-points, bands at 4 k-points) on 4 vCPUs (AMD EPYC), summing to 44 s.", "Our DFT code, HSE06 single point with band energies (12 atoms, 60 k-points, bands at 5 k-points): 2.7 min on 32 vCPUs (AMD EPYC).", "Our DFT code, r²SCAN DFPT Γ-point phonons, permittivity and Born charges with their ground state (12 atoms, 60 k-points, further k-points of its own for the field's response): 3.0 min on 16 vCPUs (AMD EPYC).", "pydefect, finite-size charge corrections, 13 runs: 2 to 3 s each on 4 vCPUs, summing to 35 s.", "Its runs, timed or not, include those on the perfect crystal, and the semilocal search for the defect's structures."]}}